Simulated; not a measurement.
{"step": "MoCl5* + H* → MoCl4* + HCl*", "covered_by": "H*, 12 in the cell, or 10.8 a nm²", "face": "Mo(321)", "about": "Part of a network of reactions for the thermal atomic layer deposition of Mo on itself. The slab was cut from the crystal at rev-vdW-DF2's lattice (a = 3.149 Å), and is 8.2 Å thick, with its lowest 45% of atoms held. It has narrow (110) terraces, between close-packed steps. In rev-vdW-DF2's tests of this slab with Cl, CO and an adatom, a finer k-mesh than the energies' moved an energy of adsorption by up to 0.02 eV (0.9%), a wider cell (where the site was the same) by 0.010 eV (0.5%), and more held layers by 0.007 eV (0.4%), where the percentages are of those energies' mean size.", "method": "Plane-wave PAW DFT in our DFT code. rev-vdW-DF2 made the structures and vibrations, from starts that learned potentials proposed, and r²SCAN+rVV10, optB88-vdW and RPBE are single points on those structures. optB88-vdW is close kin to rev-vdW-DF2, so their agreement shows little. RPBE has no dispersion, so it binds large fragments too weakly, to the slab and to each other. A star marks what is adsorbed. Energies are electronic, with no zero-point energy unless they say so. PET-MAD ran with D3 dispersion. The slab is Mo66, with its lowest 30 atoms held, in a cell of 1.11 nm² by 25 Å, with a dipole correction. Its k-mesh is 2×2 shifted for structures and 3×3 for energies, which are extrapolated from a Gaussian smearing of 0.2 eV. Each energy had a search for lower electronic states. rev-vdW-DF2's also tested for a magnet, and the other methods have spin only where it found one. In a bond or a structure the slab's atoms are marked (s) and the layer's (l), and z is from the slab's highest atom under the layer alone. Atoms count as bonded within 1.22 times the sum of their covalent radii plus 0.1 Å, and hollows of different stacking aren't told apart. Wavenumbers are with the slab held still, so by the reduced mass the stretch of a bond to one of its atoms is too low, by up to about half where that atom is much the lighter. The layer is held still too, so the stretch of a heavy atom's bond to one of its light atoms can be several times too low. The layer's copies are spectators, and whatever the equation names is added to them. Every structure has that same count, which stay whole on the slab but are arranged anew, and its energy is taken against the layer alone, as its own search arranged it, which needn't be the lowest way. What is added can squeeze the spectators into the rest of a small cell, which can cost more than on a wide face at this coverage. Only a metal atom that is added, bare or in a complex, may bond to spectators, and not if one of its ligands is their like. Any other bond to one counts as another species, and so as another step. Whether such a layer would form, or last at a process's temperature, isn't tested here. Each reactant and product is at its lowest found, in a cell of its own with the whole layer. But MoCl5* was sought by landing the free molecule, so a lower form may lie behind a barrier. A path may pass through such a form, and the values still count from the given one.", "the_layer_alone_in_rev-vdW-DF2": {"copies_by_their_bonds": {"H to 3 Mo": 6, "H to 2 Mo": 6}}, "search": "The learned potential PET-MAD began 36 scans and 80 guesses with the bonds half made, tried tops in 80 further arrangements of the spectators, and refined the lowest. Another search began from a low pose of MoCl5* that DFT had relaxed. DFT tried only the lowest few paths, and a lower one may exist. Moves between sites, of the spectators too, are taken to be faster than the step.", "known_errors": ["Against 15 barriers of small molecules on Ru, Rh, Ir and NiAl, derived from measurements (three are those of functionals that match molecular beams, one of them RPBE), the mean absolute error was 0.41 eV (46% of the mean size) in rev-vdW-DF2, 0.50 (55%) in r²SCAN+rVV10, 0.35 (39%) in optB88-vdW and 0.16 (18%) in RPBE. On average rev-vdW-DF2 put the 7 from the gas 0.56 eV (77%) too low, the 5 splittings on the surface 0.29 eV (31%) too low and the 3 recombinations 0.28 eV (22%) too high. In rev-vdW-DF2, 29 differences between them of over 0.2 eV (0.87 on average) were 58% off, and 86% had the right sign. So rev-vdW-DF2 missed our pass mark (0.2 eV and 25%, with differences under 50% off and 85% right in sign). RPBE met it. Trends between faces are barely tested. No measured case had a halogen, a precursor or a large ligand, or was on Mo or a silicide.", "In all 26 whole reactions that were checked against tabulated enthalpies (of metal halides, carbonyls and RuO₄), all four methods put the way from the gaseous precursor to the film too far uphill, by a mean 1.6 to 1.9 eV a molecule (47% to 57% of the mean size). Their spread doesn't show this error, and how it's shared among the steps is unknown.", "That check is of clean faces. Among spectators only two values were checked, water's binding among O on Ru and CO's barrier to burning among O on Rh (with 0.44 of a layer, against the measured 0.5), and the mean absolute error was 0.18 eV (20% of the mean size) in rev-vdW-DF2, 0.33 (37%) in r²SCAN+rVV10, 0.18 (21%) in optB88-vdW and 0.27 (30%) in RPBE. These are too few for a pass.", "A lower arrangement may exist. A fragment that is no step's reactant has seldom had such a start.", "Of 161 random states and tops on covered faces, a search twice as long from another seed found one lower by over 0.1 eV for 29 (18%), by 1.12 eV at most, and only a higher one for 25. It found one for 1 of the 2 that had none.", "In 14 random cases with no spin in the narrower cells, VASP's r²SCAN+rVV10 gave the saddles' heights over their two ends within 0.008 eV of this program's on average (1.0% of their mean size), and 0.04 eV at worst."], "outcome": "On the lowest proposed path DFT couldn't converge this step's saddle, so the barrier is only an estimate, which may be too high or too low. The top is no stationary point: DFT relaxed it with its reacting coordinates held where PET-MAD's path was highest, and with springs on any other bond within the adsorbate that was about to part. ", "in_rev-vdW-DF2": {"apart": {"MoCl5*": "Mo to 4 Mo; Cl to 2 Mo (×3); Cl to 3 Mo", "H*": "H to 3 Mo", "MoCl4*": "Mo to 5 Mo; Cl to 2 Mo (×3); Cl to 1 Mo"}, "at_the_top": {"bonds_to_the_slab_Å": {"Mo1–Mo(s)": [2.6, 2.64, 2.77, 3.36], "Cl3–Mo(s)": [2.54], "Cl4–Mo(s)": [2.48, 2.6], "Cl6–Mo(s)": [2.47, 2.59]}, "own_bonds_Å": {"Mo1–Cl2": 2.3, "Mo1–Cl3": 2.37, "Mo1–Cl4": 2.56, "Mo1–Cl6": 2.59, "Cl5–H7": 1.28}, "bader_charge_e": -1.24, "bader_charges_e": {"Mo1": 0.94, "Cl2": -0.51, "Cl3": -0.53, "Cl4": -0.55, "Cl5": -0.3, "Cl6": -0.55, "H7": 0.27}, "work_function_eV": {"the_layer_alone": 5.1, "with_it": 5.02}, "wavenumbers_cm-1": "399i 331i 37 55 60 62 81 97 98 107 132 149 171 180 192 231 243 253 323 355 2809", "to_the_nearest_spectators_Å": ["H7–H(l) 2.54", "Cl3–H(l) 2.62", "Cl5–H(l) 2.81"]}}, "doubts": ["Some of these results are doubtful; see the notes after them."], "notes_on_the_results": {"doubts": ["On PET-MAD 19 of 56 starts of MoCl5* broke up, so it may split where it reaches the slab, as most of those starts put it in a ready hole in the layer. Its state is only the lowest that stayed whole.", "In rev-vdW-DF2 2 of 6 starts of MoCl5* on the clean face didn't stay as they were. The lowest of those became MoCl* + 4 Cl*, 2.03 eV below the given state, which may be short-lived.", "On PET-MAD 99 of 112 starts of MoCl5* on the clean face broke up, so it may split as it lands. Its state is only the lowest that stayed whole.", "In rev-vdW-DF2 1 of 5 starts of MoCl4* didn't stay as they were. The lowest of those became MoCl3* + Cl*, 0.61 eV below the given state, which may be short-lived.", "On PET-MAD 20 of 56 starts of MoCl4* broke up, so it may split where it reaches the slab, as most of those starts put it in a ready hole in the layer. Its state is only the lowest that stayed whole.", "In rev-vdW-DF2 1 of 5 starts of MoCl4* on the clean face didn't stay as they were. The lowest of those became MoCl2* + 2 Cl*, 1.58 eV below the given state, which may be short-lived.", "On PET-MAD 82 of 112 starts of MoCl4* on the clean face broke up, so it may split as it lands. Its state is only the lowest that stayed whole."]}, "run_times": ["a search for a fragment's layers with the learned potential PET-MAD (92 atoms): 1,230 s on 16 vCPUs (AMD EPYC).", "anneals by molecular dynamics, and relaxations with a learned potential, and not DFT (78 atoms): 112 s on one shared H100.", "relaxations with a learned potential, and not DFT (78 atoms): 1 s on one shared H100.", "rev-vdW-DF2 relaxation of a slab in our DFT code, 5 runs (78 atoms): 66 to 98 s each on 16 vCPUs (AMD EPYC).", "rev-vdW-DF2 single point on a slab in our DFT code, with a search for lower electronic states, 4 runs (78 to 85 atoms): 27 to 571 s each on 16 vCPUs (AMD EPYC).", "a search for a fragment's poses with the learned potential PET-MAD (72 atoms): 1,555 s on 16 vCPUs (AMD EPYC).", "a search for a step's saddles with the learned potential PET-MAD, 3 runs (73 to 85 atoms): 1,271 to 3,181 s each on 16 vCPUs (AMD EPYC, Intel Xeon).", "a search for a fragment's poses among spectators with the learned potential PET-MAD (84 atoms): 743 s on 16 vCPUs (Intel Xeon).", "rev-vdW-DF2 search for a saddle and its ends in our DFT code, with the learned potential PET-MAD choosing the steps, 2 runs (85 atoms): 4,270 to 7,703 s each on 16 vCPUs (AMD EPYC).", "r²SCAN+rVV10 single point on a slab in our DFT code, with a search for lower electronic states, 2 runs (78 to 85 atoms): 158 to 220 s each on 16 vCPUs (AMD EPYC).", "optB88-vdW single point on a slab in our DFT code, with a search for lower electronic states, 2 runs (78 to 85 atoms): 53 to 107 s each on 16 vCPUs (AMD EPYC, Intel Xeon).", "RPBE single point on a slab in our DFT code, with a search for lower electronic states, 2 runs (78 to 85 atoms): 73 to 232 s each on 16 vCPUs (Intel Xeon).", "rev-vdW-DF2 force constants of an adsorbate by finite differences in our DFT code, 2 runs (85 atoms): 465 to 661 s each on 16 vCPUs (AMD EPYC, Intel Xeon)."]}